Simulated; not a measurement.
{"formula": "CaMg5S6", "space_group": "C2/m", "property": "relaxed structure and formation energy", "method": {"name": "r²SCAN", "program": "dft", "known_error": "On compounds other than oxides and halides in our tests, it missed measured formation enthalpies by 0.06 eV per atom and volumes by 1.6% on average. Its competing phases and elements may have used any of our builds. Put on one zero, their energies agreed within 0.13 meV per atom in nine of ten, but about one magnetic run in fifty ended in another state."}, "notes": ["A learned potential took the relaxation's first steps, and DFT finished it. No distortion of lower symmetry was looked for, except any that an order of spins or orbitals brings, so the crystal may be unstable against one.", "The hull is built from a list of measured and predicted phases of these elements, in the same method. Most of those were relaxed by a learned potential and then loosely by DFT, which in a few left the potential's cell as it was.", "A label such as Mg1 counts that element's sites, in the structure's order.", "The formation energy is relative to fcc Ca, hcp Mg and orthorhombic S₈.", "Our list of phases has no other structure of this formula, so none was compared.", "The gap in r²SCAN is typically 20 to 30% too narrow, by our tests."], "structure": {"cell": {"a": 6.482, "b": 11.235, "c": 6.477, "beta": 109.46}, "sites": [["Ca", "2a", 0, 0, 0], ["Mg", "2d", 0, 0.5, 0.5], ["Mg", "4g", 0, 0.3324, 0], ["Mg", "4h", 0, 0.1666, 0.5], ["S", "4i", 0.2592, 0, 0.7395], ["S", "8j", 0.2408, 0.3267, 0.7446]], "relaxed_in": "r²SCAN", "before_relaxation": {"source": "a calculated one from the Alexandria database", "space_group": "C2/m", "cell": {"a": 6.511, "b": 11.285, "c": 6.505, "beta": 109.5}, "sites": [["Ca", "2a", 0, 0, 0], ["Mg", "2d", 0, 0.5, 0.5], ["Mg", "4g", 0, 0.3323, 0], ["Mg", "4h", 0, 0.1665, 0.5], ["S", "4i", 0.2594, 0, 0.7393], ["S", "8j", 0.2406, 0.3266, 0.7446]]}}, "values": {"formation_energy_eV_per_atom": -1.786, "energy_above_hull_meV_per_atom": 22, "cohesive_energy_eV_per_atom": 4.15, "band_gap_eV": 3.78, "gap_is_direct": false, "least_direct_gap_eV": 4.17, "density_g_per_cm3": 2.64, "volume_Å3_per_atom": 18.53, "magnetic_order": "none", "dimensions_of_bonding": 3, "is_polar": false, "nearest_neighbours_Å": {"Mg–S": 2.54, "Ca–S": 2.74}, "neighbours": {"Ca": "6 S (4 at 2.74 and 2 at 2.75 Å) [CaS₆ octahedron]", "Mg1": "6 S (2 at 2.54 and 4 at 2.66 Å) [MgS₆ octahedron, angles 86 to 94°]", "Mg2": "6 S (4 at 2.63 and 2 at 2.66 Å) [MgS₆ octahedron, angles 88 to 94°]", "Mg3": "6 S (2 at 2.56, 2 at 2.65 and 2 at 2.67 Å) [MgS₆ octahedron, angles 88 to 94°]", "S1": "5 Mg (1 at 2.54, 2 at 2.65 and 2 at 2.66 Å) and 1 Ca at 2.75 Å", "S2": "5 Mg at 2.56 to 2.67 Å and 1 Ca at 2.74 Å"}, "shortest_distances_of_other_pairs_Å": {"Mg–Mg": 3.73, "Ca–Mg": 3.73}, "lowest_mixture_of_other_formulas": [{"formula": "MgS", "space_group": "Fm-3m", "share_of_atoms": 0.833, "formation_energy_eV_per_atom": -1.677, "structure_is_from": "the Materials Project"}, {"formula": "CaS", "space_group": "Fm-3m", "share_of_atoms": 0.167, "formation_energy_eV_per_atom": -2.461, "structure_is_from": "the Materials Project"}], "energy_above_that_mixture_meV_per_atom": 22}, "notes_on_the_results": {"notes": ["Through its 6 S, Ca shares edges with 12 Mg, and corners with 6 Mg. Through their 6 S, Mg1 and Mg3 each share edges with 2 Ca and 10 Mg, and corners with 2 Ca and 4 Mg (Mg–S–Mg 175 to 176°). Through its 6 S, Mg2 shares edges with 3 Ca and 9 Mg, and corners with 6 Mg (Mg–S–Mg 175 to 176°).", "The relaxed crystal is itself among the listed phases, one from Alexandria.", "No moments survive from a start with parallel spins.", "The band gap is indirect, from Γ to the zone-boundary point k = (0.5, 0.5, −0.5). The least direct gap lies at a point near k = (0, 0.9, 0). Here k is in the reciprocal axes of the conventional cell."]}, "run_times": {"relaxation_and_ground_state": ["The learned potential PET-MAD, first guess at the structure, which DFT may not use (12 atoms): 17 s on 4 vCPUs (AMD EPYC).", "r²SCAN single point, 2 runs (12 atoms): 12 s (36 k-points, spin-polarised) and 15 s (192 k-points) on 4 vCPUs (AMD EPYC).", "r²SCAN relaxation (12 atoms, 36 k-points, 4 steps): 13 s on 4 vCPUs (AMD EPYC).", "r²SCAN single point with band energies (12 atoms, 36 k-points, bands at 118 k-points): 10 s on 16 vCPUs (AMD EPYC).", "r²SCAN single point with band energies, 2 runs (12 atoms, 36 k-points): 8 s (bands at 10 k-points) and 14 s (bands at 46 k-points) on 4 vCPUs (AMD EPYC).", "Together these used 7.9 vCPU-minutes."]}}